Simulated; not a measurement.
{"step": "Ir(EtCp)(cod)* → Ir(cyclo[CCH2CH2CHCHCH2CH2CH])(EtCp)* + H*", "covered_by": "(EtCp)*, 1 in the cell, or 0.6 a nm²", "abbreviations": {"EtCp": "ethylcyclopentadienyl, C7H9", "cod": "1,5-cyclooctadiene, C8H12"}, "face": "Ir(111)", "about": "Part of a network of reactions for the thermal atomic layer deposition of Ir on itself. The slab was cut from the crystal at rev-vdW-DF2's lattice (a = 3.859 Å), and is 11.1 Å thick, with its lowest 67% of atoms held. In rev-vdW-DF2's tests of this slab with Cl, CO and an adatom, a finer k-mesh than the energies' moved an energy of adsorption by up to 0.02 eV (1.0%), a wider cell (where the site was the same) by 0.05 eV (2.3%), and more held layers by 0.06 eV (2.9%), where the percentages are of those energies' mean size.", "method": "Plane-wave PAW DFT in our DFT code. rev-vdW-DF2 made the structures and vibrations, from starts that learned potentials proposed, and r²SCAN+rVV10, optB88-vdW and RPBE are single points on those structures. optB88-vdW is close kin to rev-vdW-DF2, so their agreement shows little. RPBE has no dispersion, so it binds large fragments too weakly, to the slab and to each other. A star marks what is adsorbed. Energies are electronic, with no zero-point energy unless they say so. PET-MAD ran with D3 dispersion. The slab is Ir150, with its lowest 100 atoms held, in a cell of 1.61 nm² by 30 Å, with a dipole correction. Its k-mesh is 2×2 shifted for structures and 3×3 shifted for energies, which are extrapolated from a Gaussian smearing of 0.2 eV. Each energy had a search for lower electronic states. rev-vdW-DF2's also tested for a magnet, and the other methods have spin only where it found one. In a bond or a structure the slab's atoms are marked (s) and the layer's (l), and z is from the slab's highest atom under the layer alone. Atoms count as bonded within 1.22 times the sum of their covalent radii plus 0.1 Å, and hollows of different stacking aren't told apart. Wavenumbers are with the slab held still, so by the reduced mass the stretch of a bond to one of its atoms is too low, by up to about half where that atom is much the lighter. The layer is held still too, so the stretch of a heavy atom's bond to one of its light atoms can be several times too low. The layer's copies are spectators, and whatever the equation names is added to them. Every structure has that same count, which stay whole on the slab but are arranged anew, and its energy is taken against the layer alone, as its own search arranged it, which needn't be the lowest way. What is added can squeeze the spectators into the rest of a small cell, which can cost more than on a wide face at this coverage. Only a metal atom that is added, bare or in a complex, may bond to spectators, and not if one of its ligands is their like. Any other bond to one counts as another species, and so as another step. Whether such a layer would form, or last at a process's temperature, isn't tested here. Each reactant and product is at its lowest found, in a cell of its own with the whole layer. But Ir(EtCp)(cod)* was sought by landing the free molecule, so a lower form may lie behind a barrier. A path may pass through such a form, and the values still count from the given one.", "the_layer_alone_in_rev-vdW-DF2": {"copies_by_their_bonds": {"C to 1 Ir (×5)": 1}}, "search": "The learned potential PET-MAD began 18 scans and 40 guesses with the bonds half made, tried tops in 64 further arrangements of the spectators, and refined the lowest. DFT tried 3 of its lowest paths, and a lower one may exist. Moves between sites, of the spectators too, are taken to be faster than the step.", "known_errors": ["Against 15 barriers of small molecules on Ru, Rh, Ir and NiAl, derived from measurements (three are those of functionals that match molecular beams, one of them RPBE), the mean absolute error was 0.41 eV (46% of the mean size) in rev-vdW-DF2, 0.50 (55%) in r²SCAN+rVV10, 0.35 (39%) in optB88-vdW and 0.16 (18%) in RPBE. On average rev-vdW-DF2 put the 7 from the gas 0.56 eV (77%) too low, the 5 splittings on the surface 0.29 eV (31%) too low and the 3 recombinations 0.28 eV (22%) too high. In rev-vdW-DF2, 29 differences between them of over 0.2 eV (0.87 on average) were 58% off, and 86% had the right sign. So rev-vdW-DF2 missed our pass mark (0.2 eV and 25%, with differences under 50% off and 85% right in sign). RPBE met it. Trends between faces are barely tested. No measured case had a halogen, a precursor or a large ligand, or was on Mo or a silicide.", "In all 26 whole reactions that were checked against tabulated enthalpies (of metal halides, carbonyls and RuO₄), all four methods put the way from the gaseous precursor to the film too far uphill, by a mean 1.6 to 1.9 eV a molecule (47% to 57% of the mean size). Their spread doesn't show this error, and how it's shared among the steps is unknown.", "That check is of clean faces. Among spectators only two values were checked, water's binding among O on Ru and CO's barrier to burning among O on Rh (with 0.44 of a layer, against the measured 0.5), and the mean absolute error was 0.18 eV (20% of the mean size) in rev-vdW-DF2, 0.33 (37%) in r²SCAN+rVV10, 0.18 (21%) in optB88-vdW and 0.27 (30%) in RPBE. These are too few for a pass.", "A lower arrangement may exist. A fragment that is no step's reactant has seldom had such a start.", "Of 161 random states and tops on covered faces, a search twice as long from another seed found one lower by over 0.1 eV for 29 (18%), by 1.12 eV at most, and only a higher one for 25. It found one for 1 of the 2 that had none.", "In 14 random cases with no spin in the narrower cells, VASP's r²SCAN+rVV10 gave the saddles' heights over their two ends within 0.008 eV of this program's on average (1.0% of their mean size), and 0.04 eV at worst."], "outcome": "The top is a saddle that was converged on DFT's forces, with a negative curvature along its mode. DFT relaxations from its two sides gave the structures before and after it. Those could stop at 0.05 eV/Å, so either may be a shelf and no true minimum.", "top_above_the_reactants_eV": {"covered": {"rev-vdW-DF2": 0.55, "r²SCAN+rVV10": 0.49, "optB88-vdW": 0.66, "RPBE": 0.94, "range": "0.45 eV, 68% of their mean size (0.17 eV without RPBE)"}, "clean": {"rev-vdW-DF2": 0.51, "r²SCAN+rVV10": 0.4, "optB88-vdW": 0.58, "RPBE": 1.08}}, "top_above_the_free_molecule_eV": {"covered": {"rev-vdW-DF2": -0.7, "r²SCAN+rVV10": -1.09, "optB88-vdW": -0.83, "RPBE": 1.64, "range": "2.73 eV, 256% of their mean size (0.39 eV without RPBE)", "signs": "differ, but only by RPBE's"}, "clean": {"rev-vdW-DF2": -0.83, "r²SCAN+rVV10": -1.25, "optB88-vdW": -0.88, "RPBE": 1.32}}, "rise_of_the_top_from_the_clean_face_eV": {"rev-vdW-DF2": 0.13, "r²SCAN+rVV10": 0.16, "optB88-vdW": 0.06, "RPBE": 0.31, "range": "0.25 eV, 152% of their mean size (0.10 eV without RPBE)", "signs": "agree"}, "rates": {"about": "By transition-state theory, at kT/h over the highest in free energy of the top and the two sides, with no tunnelling, diffusion or count of equivalent paths. Where two fragments meet, a constant is per site, and is to be multiplied by both coverages. The adsorbate's atoms vibrate harmonically on a rigid slab, with imaginary modes and those under 50 cm⁻¹ raised to that, which understates the entropy of what is loosely bound. They leave out the layer's own vibrations and the entropy of its arrangements. The products apart have no energy here, so no rise to them is counted.", "°C": [200, 300, 400], "forward": {"rev-vdW-DF2_zero_point_change_to_the_top_eV": -0.16, "rev-vdW-DF2_prefactor_over_the_top_at_300_°C_per_s": "3.4e+12", "log10_rate_constant_per_s": {"rev-vdW-DF2": [8.3, 9.1, 9.7], "r²SCAN+rVV10": [9.0, 9.7, 10.1], "optB88-vdW": [7.1, 8.1, 8.8], "RPBE": [4.1, 5.6, 6.7], "range": [4.9, 4.1, 3.4], "range_without_RPBE": [1.9, 1.6, 1.3]}}, "from_the_gas": {"about": "Of an ideal gas that is trapped at every collision, and then either leaves or takes this step, on 15 sites a nm². It assumes a free way to where the path begins, which may be a ready hole in the layer, so the real chance may be orders of magnitude lower.", "collisions_per_site_and_s_at_10_Pa": [4100.0, 3700.0, 3400.0], "log10_chance_per_collision_if_the_way_in_is_free": {"rev-vdW-DF2": [0.0, 0.0, 0.0], "r²SCAN+rVV10": [0.0, 0.0, 0.0], "optB88-vdW": [0.0, 0.0, 0.0], "RPBE": [-21.3, -18.4, -16.4], "range": [21.3, 18.4, 16.4], "range_without_RPBE": [0.0, 0.0, 0.0]}}}, "in_rev-vdW-DF2": {"apart": {"Ir(EtCp)(cod)*": "no bond to the slab"}, "along_the_path": {"before": {"eV_against_the_top_on_the_structures_mesh": -0.56, "parting_C30–H31_Å": 1.13, "bonded": "no bond to the slab"}, "top": {"eV_against_the_top_on_the_structures_mesh": 0.0, "parting_C30–H31_Å": 1.68, "bonded": "C to 1 Ir; H to 1 Ir"}, "after": {"eV_against_the_top_on_the_structures_mesh": -0.32, "parting_C30–H31_Å": 2.57, "bonded": "C to 1 Ir; H to 3 Ir"}}, "at_the_top": {"bonds_to_the_slab_Å": {"C30–Ir(s)": [2.21], "H31–Ir(s)": [1.66]}, "own_bonds_Å": {"C2–C6": 1.53, "Ir1–C9": 2.25, "C6–C9": 1.5, "Ir1–C10": 2.21, "C9–C10": 1.45, "Ir1–C12": 2.3, "C10–C12": 1.44, "Ir1–C14": 2.31, "C12–C14": 1.42, "Ir1–C16": 2.25, "C9–C16": 1.44, "C14–C16": 1.44, "Ir1–C18": 2.13, "Ir1–C20": 2.12, "C18–C20": 1.44, "C20–C22": 1.52, "C22–C25": 1.53, "Ir1–C28": 2.1, "C25–C28": 1.53, "Ir1–C30": 2.19, "C28–C30": 1.44, "C30–C32": 1.51, "C18–C35": 1.52, "C32–C35": 1.54}, "bader_charge_e": 0.11, "bader_charges_e": {"Ir1": 0.55, "C2": 0.03, "C6": 0.08, "C9": -0.07, "C10": -0.12, "C12": -0.09, "C14": -0.1, "C16": -0.15, "C18": -0.1, "C20": -0.08, "C22": 0.06, "C25": 0.04, "C28": -0.1, "C30": -0.22, "C32": 0.04, "C35": 0.05}, "work_function_eV": {"the_layer_alone": 4.85, "with_it": 4.03}, "wavenumbers_cm-1": "835i 26 36 38 55 70 74 92 110 133 148 159 192 217 225 244 261 288 293 315 327 353 386 404 426 435 447 493 535 568 572 616 628 673 695 766 776 788 797 814 826 833 848 860 880 889 894 898 907 959 965 978 990 993 997 1026 1039 1043 1052 1055 1076 1130 1153 1161 1182 1187 1204 1208 1220 1242 1271 1274 1292 1295 1305 1314 1329 1340 1356 1356 1369 1374 1408 1421 1427 1432 1435 1443 1453 1457 1767 2533 2623 2896 2898 2919 2925 2936 2945 2946 2949 2971 2982 2988 2999 3013 3020 3039 3068 3116 3147", "to_the_nearest_spectators_Å": ["H26–H(l) 2.31"], "structure_Å": "Ir1 0.00 0.00 3.85; C2 -2.89 2.48 3.67; H3 -3.49 3.36 3.96; H4 -1.86 2.81 3.47; H5 -3.31 2.11 2.72; C6 -2.92 1.41 4.76; H7 -3.97 1.13 4.97; H8 -2.52 1.81 5.70; C9 -2.17 0.16 4.41; C10 -1.48 -0.73 5.32; H11 -1.36 -0.55 6.39; C12 -1.05 -1.90 4.62; H13 -0.50 -2.74 5.04; C14 -1.40 -1.73 3.26; H15 -1.17 -2.42 2.44; C16 -2.08 -0.47 3.12; H17 -2.50 -0.08 2.19; C18 1.83 0.01 4.95; H19 1.83 -0.81 5.67; C20 1.03 1.16 5.29; H21 0.52 1.12 6.26; C22 1.34 2.57 4.83; H23 0.49 3.21 5.12; H24 2.22 2.97 5.38; C25 1.54 2.65 3.31; H26 1.17 3.61 2.92; H27 2.61 2.61 3.03; C28 0.77 1.52 2.62; H29 -0.05 1.91 1.97; C30 1.39 0.30 2.18; H31 0.56 -0.86 1.30; C32 2.75 -0.19 2.63; H33 2.78 -1.28 2.46; H34 3.57 0.22 1.96; C35 3.08 0.11 4.10; H36 3.83 -0.62 4.45; H37 3.54 1.11 4.19; Ir(s) 1.18 -0.03 0.01; H(l) 1.85 5.73 2.34"}}, "notes": ["Ir(EtCp)(cod)* is bound differently on the clean face (C to 1 Ir), so the two faces' values are of unlike states.", "In RPBE the reactant lies above the free molecule at this structure, so barriers and rates from that state mean little there."], "doubts": ["The barrier to getting through the layer from the gas has no estimate here, and may be what limits this step."], "run_times": ["a search for a fragment's layers with the learned potential PET-MAD (262 atoms): 4,219 s on 16 vCPUs (AMD EPYC).", "anneals by molecular dynamics, and relaxations with a learned potential, and not DFT (166 atoms): 133 s on one shared H100.", "relaxations with a learned potential, and not DFT (166 atoms): 2 s on one shared H100.", "rev-vdW-DF2 relaxation of a slab in our DFT code, 5 runs (166 atoms): 238 to 599 s each on 16 vCPUs (AMD EPYC).", "a run of our DFT code that needed more memory, 2 runs (166 atoms): 237 to 238 s each on 16 vCPUs (AMD EPYC).", "rev-vdW-DF2 single point on a slab in our DFT code, with a search for lower electronic states, 3 runs (166 to 203 atoms): 784 to 1,745 s each on 32 vCPUs (AMD EPYC, Intel Xeon).", "a search for a fragment's poses with the learned potential PET-MAD (187 atoms): 888 s on 16 vCPUs (AMD EPYC).", "a search for a step's saddles with the learned potential PET-MAD, 2 runs (187 to 203 atoms): 1,685 to 2,330 s each on 16 vCPUs (AMD EPYC).", "a search for a fragment's poses among spectators with the learned potential PET-MAD (203 atoms): 950 s on 16 vCPUs (AMD EPYC).", "rev-vdW-DF2 search for a saddle and its ends in our DFT code, with the learned potential PET-MAD choosing the steps (203 atoms): 3,715 s on 16 vCPUs (AMD EPYC).", "r²SCAN+rVV10 single point on a slab in our DFT code, with a search for lower electronic states (166 atoms): 851 s on 16 vCPUs (AMD EPYC).", "optB88-vdW single point on a slab in our DFT code, with a search for lower electronic states (166 atoms): 697 s on 16 vCPUs (Intel Xeon).", "RPBE single point on a slab in our DFT code, with a search for lower electronic states (166 atoms): 365 s on 16 vCPUs (Intel Xeon).", "rev-vdW-DF2 single point on a slab in our DFT code, with a search for lower electronic states (166 atoms): 210 s on 16 vCPUs (Intel Xeon).", "r²SCAN+rVV10 single point on a slab in our DFT code, with a search for lower electronic states (203 atoms): 1,870 s on 32 vCPUs (Intel Xeon).", "optB88-vdW single point on a slab in our DFT code, with a search for lower electronic states (203 atoms): 180 s on 32 vCPUs (AMD EPYC).", "RPBE single point on a slab in our DFT code, with a search for lower electronic states (203 atoms): 377 s on 32 vCPUs (Intel Xeon).", "rev-vdW-DF2 force constants of an adsorbate by finite differences in our DFT code, 7 runs (203 atoms): 2,011 to 5,112 s each on 16 vCPUs (AMD EPYC, Intel Xeon)."]}